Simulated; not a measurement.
{"molecule": "AlCl2(SH)", "what": "The cross section and rate for the ionisation of dichloro(sulfanyl)aluminium by electrons, with its polarisability, in the gas", "formula": "HAlCl2S", "ligands": {"SH": "sulfanyl"}, "about": "Each species is calculated as one molecule in vacuum, in its lowest form found. Molecules are chosen to fill series, and some have never been made.", "series": ["The ions of MCl2(SH), in the gas", "The ions of Al(SH)X2, in the gas", "The ions of AlCl2X, in the gas", "The ions of AlClₙ(SH), in the gas", "The ions of AlCl₃₋ₙ(SH)ₙ, in the gas"], "method": {"structure": "The lowest form found of the neutral, a singlet, from starts that the learned potential OrbMol-v2 proposed. It was relaxed in ωB97X-D3(BJ), in PySCF.", "cross_section": "The binary-encounter-Bethe (BEB) model of Kim and Rudd (Phys. Rev. A 50, 3954), a formula with no fitted constant, on the binding and kinetic energies of Hartree–Fock orbitals from PySCF 2.15.1. Those are in def2-TZVP. The level with the largest share (96%) of the orbital that ωB97X-D3(BJ)'s ion lacks is moved to ωB97M-V's vertical ionisation energy, as is any that lies above that, and the others keep Hartree–Fock's energies, which are often too deep. The rates depend strongly on those levels, so they're rougher than the peak. It's the total over all the ions that a collision gives, but leaves out excitation followed by autoionisation. Orbitals of like energies are listed together. Atoms beyond Ne have that basis uncontracted, and SBKJC core potentials, after Huo and Kim (Chem. Phys. Lett. 319, 576). Ionisation from those cores is left out.", "on_G₀W₀'s_levels": "The same sum, on ωB97X-D3(BJ)'s orbitals in that basis, with their binding energies from PySCF's G₀W₀ (density-fitted, by analytic continuation), and with no level moved. Each estimates a band of the photoelectron spectrum, without spin–orbit coupling, though beyond about 20 eV a real band often breaks up into satellites. Levels that DFT puts deeper than 40 eV only keep DFT's energies, and are marked so. A level's make-up is Löwdin's, in the free atoms' orbitals.", "dipole_and_polarisability": "ωB97M-V without its VV10 term, in PySCF, with all electrons in x2c-TZVPPall and diffuse functions. The polarisability is the electronic part alone, from the dipole in small static fields."}, "checks_against_measurements": ["On 13 measured peak cross sections of main-group molecules (etchants, CO2 and halides of Si, Ga, Ge and Sn), BEB on Hartree–Fock's levels is off by a mean of 1.54 Å² (20.6%), and it misses the limits that were set beforehand (20% in values, 50% in their differences, and 85% of those with the right sign). Its mean signed error is -9.8%, and its largest is 3.71 Å². Its differences between related molecules are 38% off, and 10 of the 11 that are clearly not zero have the right sign. On those 13, BEB on G₀W₀'s levels is off by 22.7%, and misses the limits too. On 7 more (alcohols, oxides of nitrogen and C2H2), which are too few to judge, the two are off by 12.5% and 20.6%, or 16.1% and 19.5% with a rough value for SiMe4.", "The rates, and the cross sections away from the peak, aren't checked.", "On 240 measured photoelectron bands up to 20 eV, of 50 small closed-shell molecules with no metal (matched in order), G₀W₀ is off by a mean of 0.24 eV (1.6%) and at most 1.0 eV, which passes the limit of 3% that was set beforehand. On 58 measured first bands of closed shells, many with heavy atoms, G₀W₀ is off by a mean of 0.15 eV (1.3%) and at most 0.5 eV, which passes the limit of 3% that was set beforehand. Radicals' aren't checked.", "On 16 measured polarisabilities (of hydrides, halides, three metallocenes and OsO4), ωB97M-V is off by a mean of 0.31 Å³ (3.6%), which passes the limit of 6% that was set beforehand, as do its trends. It had no case like this one, so this counts as unchecked."], "vertical_ionisation_energy_eV": {"ωB97M-V": 10.61, "PBE0-D3(BJ)": 10.49, "r²SCAN-D4": 10.39, "B2GP-PLYP-D3(BJ)": 10.56, "CCSD(T)": 10.66}, "Hartree–Fock_orbitals_[binding_eV,kinetic_eV,electrons]": [[11.0, 17.4, 2, "moved to the ionisation energy"], [12.3, 20.6, 2], [12.9, 23.2, 4], [13.6, 20.4, 4], [14.4, 22.8, 2], [15.4, 18.8, 2], [16.5, 17.8, 2], [26.6, 11.6, 2], [29.8, 14.2, 4]], "BEB_cross_section_Å²": {"12 eV": 0.22, "15 eV": 1.55, "20 eV": 4.77, "30 eV": 8.81, "50 eV": 11.8, "70 eV": 12.2, "100 eV": 11.6, "200 eV": 8.8, "500 eV": 4.97, "1000 eV": 2.96}, "its_peak": {"eV": 66, "Å²": 12.2}, "BEB_rate_coefficient_for_Maxwellian_electrons_m³_per_s": {"kT = 2 eV": {"value": 2.2e-16, "with_the_methods'_highest_and_lowest_ionisation_energies": [2.1e-16, 2.3e-16]}, "kT = 3 eV": {"value": 2.2e-15, "with_the_methods'_highest_and_lowest_ionisation_energies": [2.1e-15, 2.3e-15]}, "kT = 5 eV": {"value": 1.6e-14, "with_the_methods'_highest_and_lowest_ionisation_energies": [1.6e-14, 1.6e-14]}, "kT = 10 eV": {"value": 8.7e-14, "with_the_methods'_highest_and_lowest_ionisation_energies": [8.7e-14, 8.8e-14]}}, "on_G₀W₀'s_levels": {"G₀W₀_levels_[binding_eV,kinetic_eV,electrons,make-up]": [[10.7, 17.8, 2, "90% S 3p"], [11.9, 21.5, 2, "53% S 3p, 42% Cl 3p"], [12.3, 23.3, 4, "97% Cl 3p"], [13.0, 20.2, 4, "76% Cl 3p"], [13.7, 22.9, 2, "83% Cl 3p"], [14.7, 18.7, 2, "38% S 3p, 28% Cl 3p"], [15.7, 17.4, 2, "49% Cl 3p"], [22.9, 11.8, 2, "68% S 3s"], [25.4, 14.2, 4, "84% Cl 3s"]], "BEB_cross_section_Å²": {"12 eV": 0.206, "15 eV": 1.93, "20 eV": 5.44, "30 eV": 9.85, "50 eV": 13.0, "70 eV": 13.3, "100 eV": 12.5, "200 eV": 9.45, "500 eV": 5.31, "1000 eV": 3.16}, "its_peak": {"eV": 64, "Å²": 13.3}, "BEB_rate_coefficient_for_Maxwellian_electrons_m³_per_s": {"kT = 2 eV": 2.6e-16, "kT = 3 eV": 2.5e-15, "kT = 5 eV": 1.8e-14, "kT = 10 eV": 9.7e-14}, "agreement": "Its first level, at 10.72 eV, is 1% above ωB97M-V's vertical ionisation energy. Its peak is 9% above that on Hartree–Fock's levels, and its rate at kT = 3 eV is 17% above theirs."}, "in_ωB97M-V": {"dipole_moment_D": 0.98, "mean_polarisability_Å³": 10.8}, "atoms_in_ωB97X-D3(BJ)_Å": "Al 0.000 0.000 0.000; Cl -0.710 1.194 -1.544; Cl 1.934 -0.743 -0.071; S -1.247 -0.479 1.685; H -2.280 0.223 1.195", "run_times": ["ωB97X-D3(BJ) relaxations of a neutral species, with its vibrations, and its single points in four functionals and with spin–orbit coupling, and its ions at that structure, its Hartree–Fock orbitals and its dipole in small fields, in PySCF (5 atoms): 173 s on 4 vCPUs (Intel Xeon).", "ωB97X-D3(BJ) single points of a neutral and its cation, with the neutral's Hartree–Fock orbitals and G0W0 levels, in PySCF (5 atoms): 54 s on 4 vCPUs (Intel Xeon)."]}